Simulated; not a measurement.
{"formula": "Rb2CuP", "space_group": "Cmcm", "property": "Bader charges", "method": {"name": "r²SCAN+rVV10, with Bader's analysis of the density", "program": "our DFT code", "known_error": "In our tests on over 100 crystals, our DFT code's and VASP's mean charges of an element differed by 0.01 e in the median, and by about 0.3 e at most, in perchlorates, where our DFT code's match a calculation with all the electrons."}, "notes": ["A Bader charge is not an oxidation state: in a salt it's usually smaller, and in an alloy it also counts how the atoms share the space.", "Our own script averages the atoms' charges, and gives any maximum of the density on a bond between two like atoms of a non-metal or metalloid to those atoms.", "The remaining notes are on the crystal's structure and ground state.", "The gap in r²SCAN+rVV10 is typically 20 to 30% too narrow, by our tests."], "values": {"mean_charges_e": {"Rb": 0.72, "Cu": -0.1, "P": -1.34}, "mean_basin_volumes_Å3": {"Rb": 27.9, "Cu": 22.7, "P": 35.1}}, "structure": {"cell": {"a": 10.296, "b": 7.468, "c": 5.913}, "sites": [["Rb", "8g", 0.1677, 0.354, 0.25], ["Cu", "4a", 0, 0, 0], ["P", "4c", 0, 0.7774, 0.25]], "relaxed_in": "r²SCAN+rVV10", "starting_structure": "a calculated one, made by putting other elements into a structure from the Materials Project or the Crystallography Open Database and relaxing it with the learned potential PET-OMat"}, "ground_state": {"method": "r²SCAN+rVV10", "program": "our DFT code", "energy_above_hull_meV_per_atom": 0, "magnetic_order": "none"}, "run_times": {"this_property": ["Our DFT code, r²SCAN+rVV10 single point with Bader charges (8 atoms, 160 k-points): 20 s on 4 vCPUs (Intel Xeon)."]}}